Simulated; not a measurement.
{"formula": "SrMg2Sb2", "space_group": "P-3m1", "property": "band gap", "method": {"name": "HSE06, without phonons or spin–orbit coupling, but for the values that name the coupling", "program": "dft", "known_error": "In our tests on 150 semiconductors to which it gave 1 to 4 eV, HSE06 missed the measured gap by 0.3 eV on average, and was up to about 1 eV too narrow in ionic ones."}, "notes": ["The change that spin–orbit coupling makes to the gap is from HSE06 made self-consistent with it.", "In our tests on 16 gaps under 4 eV, HSE06 with the coupling was 0.2 eV narrower than measured on average, and it can be 1 eV narrower in an ionic crystal."], "values": {"band_gap_eV": 1.5, "gap_type": "indirect", "valence_top_at": "Γ", "conduction_bottom_at": "M", "least_direct_gap_eV": 2.2, "least_direct_gap_at": "Γ", "band_gap_with_spin_orbit_eV": 1.27, "least_direct_gap_with_spin_orbit_eV": 1.98}, "structure": {"cell": {"a": 4.709, "c": 7.818}, "sites": [["Sr", "1a", 0, 0, 0], ["Mg", "2d", "1/3", "2/3", 0.3723], ["Sb", "2d", "1/3", "2/3", 0.7429]], "relaxed_in": "r²SCAN+rVV10", "starting_structure": "a measured one from the Crystallography Open Database"}, "ground_state": {"method": "r²SCAN+rVV10", "program": "dft", "energy_above_hull_meV_per_atom": 0, "band_gap_eV": 1.3, "band_gap_with_spin_orbit_eV": 1.1, "magnetic_order": "none"}, "run_times": {"this_property": ["HSE06 single point with band energies (5 atoms, 144 k-points, bands at 1 k-point): 16 s on 16 vCPUs (AMD EPYC).", "HSE06 single point (5 atoms, 36 k-points): 9 s on 16 vCPUs (AMD EPYC).", "HSE06+SOC single point (5 atoms, 36 k-points): 67 s on 16 vCPUs (AMD EPYC).", "Together these used 25 vCPU-minutes."]}}